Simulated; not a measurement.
{"material": "amorphous Hf₀.₅Mg₀.₅O₁.₂₉N₀.₁₄ on 3C-SiC", "family": "amorphous insulators on silicon, germanium and other cubic channels", "design": {"channel": "3C-SiC", "host": "Mg", "guest": "Hf", "share": 0.5, "nitrogen": 0.1}, "what": "one periodic stack of amorphous Hf₀.₅Mg₀.₅O₁.₂₉N₀.₁₄ and 3C-SiC(001), with two interfaces", "formula": "Hf19Mg19C60N8O65Si70", "method": "A stack is periodic, with two abrupt interfaces on 3C-SiC(001), and has no native oxide, interlayer, hydrogen or fixed charge. Both of the channel's faces end in Si. The insulator has just enough extra anions to take the electrons of the faces' cut bonds. The insulator was melted and quenched between the faces by the learned potential PET-MAD, with every mass set to 25 u, under restraints that keep the channel whole, its back bonds free of anions, the anions apart and the film unpolarised. Then r²SCAN relaxed it for up to about eight steps at one k-point, with the channel's inner planes held, and lined up the two sides by the potentials at their atoms. The insulator's edges are medians over 6 cells of the glass alone, which PET-MAD quenched and r²SCAN relaxed. They are from PBE0 with 1/ε∞ of exact exchange, in one snapshot of PET-MAD's zero-point and 300 K vibrations. The channel's edges are HSE06's at r²SCAN's lattice, with the valence edge raised as spin–orbit coupling raises r²SCAN's. The code is our DFT code, but for the channel's lattice and spin–orbit shift and the glass's ε∞, which are VASP's.", "check_against_measurements": {"summary": "This method failed its check, against internal photoemission from one group on 12 channels and photoemission from seven groups on silicon. Between channels, a change in the insulator's conduction edge over the channel's valence edge was 0.68 eV off (root mean square), where 0.5 was allowed and predicting no change gives 0.70. A change of insulator was 0.69 eV off for electrons, against 0.64, and 0.87 for holes, against 0.92. Without silica, both were about twice as far off as predicting no change. Against internal photoemission, the conduction edges of insulators other than silica lay 0.5 eV too low on silicon, on average, and 0.5 eV too high on germanium. Barriers for holes were 0.7 eV too high on average, and Al₂O₃'s and HfO₂'s on silicon 0.9 to 2.3 eV too high. Nine of the alloy channels weren't compared, SiGe among them. The channel's gap, which the barrier for electrons subtracts, is unchecked, as are the density, the permittivity and the bonds.", "properties": {}}, "caveats": ["The potential feels no long-range field, and it sets where the ions near the interface end up, and so the interface's dipole. Melting eight pairs again in r²SCAN moved their mean barriers by up to 0.7 eV, and the standard errors leave that out.", "A stack has a gap if r²SCAN gives it over 0.3 eV at its one k-point. The others are averaged in, and the mean is unsound if they are the majority.", "By our own rule, a cell is partly crystallised if its cations' strongest Bragg peak is over half a perfect crystal's. Glassy ones have 0.15 to 0.4 of it, and some lie between.", "The hybrid's gaps of these glasses can miss those of real films by about 2 eV either way. Silica's is 9.9 eV against a measured 8.9 (Afanas'ev and Stesmans, 2000)."], "this_stack": {"electron_barrier_ev": 2.404, "hole_barrier_ev": 0.665, "r2scan_gap_at_one_k_point_ev": 2.146}, "mean_of_all_stacks": {"electron_barrier_ev": 2.402, "hole_barrier_ev": 0.667, "percent_with_a_gap": 100.0}, "partly_crystallised": false, "strongest_bragg_peak_of_the_cations": 0.274, "mean_atom_of_the_channel_faces": {"bonds_to_insulator_anions": 2.0, "bonds_to_insulator_cations": 0.05, "bonds_along_the_face": 0.0, "share_with_under_four_bonds": 0.0}, "largest_force_left_ev_angstrom": 0.097, "quench_ps": 14.1, "structure_from_learned_potential": {"lattice_angstrom": [[8.708, 4.354, 0.0], [-4.354, 8.708, 0.0], [0.0, 0.0, 30.462]], "sites_fractional": [["Si", 0.0192, 0.0175, 0.4338], ["Si", 0.3011, 0.1025, 0.4193], ["Si", 0.2169, 0.4076, 0.424], ["Si", 0.5026, 0.5036, 0.4259], ["Si", 0.3791, 0.7944, 0.4209], ["Si", 0.6663, 0.8892, 0.4298], ["Si", 0.578, 0.1949, 0.4319], ["Si", 0.9271, 0.3288, 0.4404], ["Si", 0.7954, 0.6043, 0.4284], ["Si", 0.0894, 0.7013, 0.4266], ["C", 0.2535, 0.2556, 0.3889], ["C", 0.3449, 0.9486, 0.3883], ["C", 0.4451, 0.6472, 0.3899], ["C", 0.551, 0.3471, 0.394], ["C", 0.643, 0.049, 0.3964], ["C", 0.7427, 0.7529, 0.3936], ["C", 0.8526, 0.4513, 0.3967], ["C", 0.9494, 0.1612, 0.3995], ["C", 0.0454, 0.8587, 0.3952], ["C", 0.1502, 0.555, 0.3918], ["Si", 0.0961, 0.2032, 0.3575], ["Si", 0.1926, 0.8997, 0.3555], ["Si", 0.2973, 0.5993, 0.355], ["Si", 0.4045, 0.3017, 0.3554], ["Si", 0.5003, 0.9996, 0.3558], ["Si", 0.5984, 0.6994, 0.356], ["Si", 0.7036, 0.3974, 0.3589], ["Si", 0.8001, 0.1027, 0.3608], ["Si", 0.896, 0.8041, 0.3582], ["Si", 0.9987, 0.4997, 0.3574], ["C", 0.15, 0.05, 0.3216], ["C", 0.45, 0.15, 0.3216], ["C", 0.35, 0.45, 0.3216], ["C", 0.65, 0.55, 0.3216], ["C", 0.55, 0.85, 0.3216], ["C", 0.85, 0.95, 0.3216], ["C", 0.75, 0.25, 0.3216], ["C", 0.05, 0.35, 0.3216], ["C", 0.95, 0.65, 0.3216], ["C", 0.25, 0.75, 0.3216], ["Si", 0.0, 0.0, 0.2859], ["Si", 0.3, 0.1, 0.2859], ["Si", 0.2, 0.4, 0.2859], ["Si", 0.5, 0.5, 0.2859], ["Si", 0.4, 0.8, 0.2859], ["Si", 0.7, 0.9, 0.2859], ["Si", 0.6, 0.2, 0.2859], ["Si", 0.9, 0.3, 0.2859], ["Si", 0.8, 0.6, 0.2859], ["Si", 0.1, 0.7, 0.2859], ["C", 0.25, 0.25, 0.2501], ["C", 0.35, 0.95, 0.2501], ["C", 0.45, 0.65, 0.2501], ["C", 0.55, 0.35, 0.2501], ["C", 0.65, 0.05, 0.2501], ["C", 0.75, 0.75, 0.2501], ["C", 0.85, 0.45, 0.2501], ["C", 0.95, 0.15, 0.2501], ["C", 0.05, 0.85, 0.2501], ["C", 0.15, 0.55, 0.2501], ["Si", 0.1, 0.2, 0.2144], ["Si", 0.2, 0.9, 0.2144], ["Si", 0.3, 0.6, 0.2144], ["Si", 0.4, 0.3, 0.2144], ["Si", 0.5, 1.0, 0.2144], ["Si", 0.6, 0.7, 0.2144], ["Si", 0.7, 0.4, 0.2144], ["Si", 0.8, 0.1, 0.2144], ["Si", 0.9, 0.8, 0.2144], ["Si", 1.0, 0.5, 0.2144], ["C", 0.15, 0.05, 0.1787], ["C", 0.45, 0.15, 0.1787], ["C", 0.35, 0.45, 0.1787], ["C", 0.65, 0.55, 0.1787], ["C", 0.55, 0.85, 0.1787], ["C", 0.85, 0.95, 0.1787], ["C", 0.75, 0.25, 0.1787], ["C", 0.05, 0.35, 0.1787], ["C", 0.95, 0.65, 0.1787], ["C", 0.25, 0.75, 0.1787], ["Si", 0.0, 0.0, 0.1429], ["Si", 0.3, 0.1, 0.1429], ["Si", 0.2, 0.4, 0.1429], ["Si", 0.5, 0.5, 0.1429], ["Si", 0.4, 0.8, 0.1429], ["Si", 0.7, 0.9, 0.1429], ["Si", 0.6, 0.2, 0.1429], ["Si", 0.9, 0.3, 0.1429], ["Si", 0.8, 0.6, 0.1429], ["Si", 0.1, 0.7, 0.1429], ["C", 0.25, 0.25, 0.1072], ["C", 0.35, 0.95, 0.1072], ["C", 0.45, 0.65, 0.1072], ["C", 0.55, 0.35, 0.1072], ["C", 0.65, 0.05, 0.1072], ["C", 0.75, 0.75, 0.1072], ["C", 0.85, 0.45, 0.1072], ["C", 0.95, 0.15, 0.1072], ["C", 0.05, 0.85, 0.1072], ["C", 0.15, 0.55, 0.1072], ["Si", 0.0981, 0.1978, 0.0699], ["Si", 0.2044, 0.8984, 0.069], ["Si", 0.3023, 0.597, 0.0726], ["Si", 0.3992, 0.2964, 0.0721], ["Si", 0.4963, 0.9973, 0.0696], ["Si", 0.5978, 0.7008, 0.0719], ["Si", 0.7017, 0.3981, 0.0724], ["Si", 0.8048, 0.0997, 0.0692], ["Si", 0.9011, 0.8049, 0.0715], ["Si", 0.9981, 0.5013, 0.0734], ["C", 0.1543, 0.0483, 0.0302], ["C", 0.4474, 0.1505, 0.0334], ["C", 0.348, 0.4454, 0.0371], ["C", 0.6494, 0.5477, 0.0387], ["C", 0.5454, 0.846, 0.0325], ["C", 0.8558, 0.9521, 0.0303], ["C", 0.7537, 0.2504, 0.0328], ["C", 0.0442, 0.3539, 0.0375], ["C", 0.9491, 0.6527, 0.039], ["C", 0.2571, 0.7391, 0.0342], ["Si", 0.0192, 0.9743, 0.9909], ["Si", 0.296, 0.1273, 0.9935], ["Si", 0.1905, 0.4112, 0.0026], ["Si", 0.5051, 0.479, 0.0054], ["Si", 0.4074, 0.7621, 0.9944], ["Si", 0.6998, 0.8952, 0.998], ["Si", 0.6011, 0.1959, 0.0001], ["Si", 0.8961, 0.3315, 0.9985], ["Si", 0.794, 0.6217, 0.0052], ["Si", 0.1019, 0.6784, 0.0035], ["O", 0.6742, 0.9872, 0.57], ["N", 0.1144, 0.7447, 0.6666], ["Hf", 0.9664, 0.6533, 0.7074], ["Hf", 0.6578, 0.431, 0.5194], ["O", 0.4189, 0.6173, 0.7044], ["Hf", 0.0337, 0.6797, 0.6083], ["O", 0.2283, 0.2748, 0.974], ["Mg", 0.613, 0.6929, 0.7588], ["O", 0.953, 0.2355, 0.6284], ["O", 0.5189, 0.091, 0.7306], ["O", 0.9312, 0.5801, 0.8185], ["Mg", 0.1808, 0.1781, 0.6112], ["N", 0.1561, 0.2695, 0.5472], ["O", 0.4577, 0.7869, 0.5413], ["O", 0.2332, 0.9603, 0.5387], ["O", 0.8035, 0.3664, 0.8023], ["O", 0.4245, 0.1468, 0.4526], ["N", 0.6436, 0.5567, 0.4577], ["O", 0.3708, 0.8243, 0.9468], ["Hf", 0.9875, 0.4918, 0.9143], ["O", 0.2141, 0.0067, 0.7828], ["N", 0.74, 0.7483, 0.9698], ["O", 0.9479, 0.2845, 0.9512], ["O", 0.049, 0.6757, 0.8918], ["O", 0.1918, 0.5206, 0.7909], ["Hf", 0.658, 0.6527, 0.6679], ["O", 0.8396, 0.4836, 0.9778], ["Hf", 0.4597, 0.9649, 0.5792], ["Hf", 0.7643, 0.1379, 0.6134], ["Mg", 0.2716, 0.7779, 0.5191], ["O", 0.7789, 0.2342, 0.7046], ["O", 0.8964, 0.1173, 0.5575], ["O", 0.9554, 0.83, 0.5739], ["Hf", 0.3666, 0.498, 0.7554], ["O", 0.9456, 0.6546, 0.4523], ["O", 0.948, 0.0091, 0.4804], ["O", 0.551, 0.7871, 0.6253], ["Mg", 0.1729, 0.8283, 0.9174], ["Mg", 0.7475, 0.9102, 0.8342], ["O", 0.4556, 0.1421, 0.5492], ["O", 0.0889, 0.3591, 0.4536], ["O", 0.6907, 0.7244, 0.8151], ["Mg", 0.5075, 0.6274, 0.5844], ["O", 0.0243, 0.7855, 0.7588], ["Hf", 0.0198, 0.3906, 0.8092], ["Hf", 0.003, 0.0076, 0.7781], ["O", 0.428, 0.758, 0.7818], ["N", 0.0636, 0.3503, 0.8716], ["Hf", 0.7265, 0.0202, 0.716], ["Mg", 0.6164, 0.7445, 0.5051], ["Hf", 0.3884, 0.1482, 0.677], ["Mg", 0.101, 0.2025, 0.9192], ["Mg", 0.4877, 0.9851, 0.9216], ["O", 0.8716, 0.3618, 0.4921], ["Mg", 0.0314, 0.9749, 0.5388], ["Mg", 0.7717, 0.8378, 0.6036], ["Hf", 0.0747, 0.728, 0.8272], ["O", 0.2562, 0.7948, 0.8563], ["Mg", 0.2875, 0.1397, 0.5151], ["N", 0.1344, 0.5416, 0.9703], ["Hf", 0.3903, 0.951, 0.7617], ["O", 0.6434, 0.8296, 0.7137], ["O", 0.787, 0.0111, 0.7787], ["O", 0.0395, 0.4763, 0.5929], ["O", 0.7863, 0.9799, 0.6516], ["O", 0.541, 0.5857, 0.8731], ["O", 0.3572, 0.4543, 0.4512], ["O", 0.0378, 0.0279, 0.941], ["O", 0.1767, 0.0635, 0.452], ["O", 0.3332, 0.0785, 0.9449], ["O", 0.5727, 0.4971, 0.6348], ["Hf", 0.2477, 0.4609, 0.5667], ["O", 0.7269, 0.8905, 0.4785], ["O", 0.6386, 0.0467, 0.971], ["O", 0.6646, 0.2214, 0.4757], ["O", 0.1698, 0.1558, 0.678], ["O", 0.241, 0.7521, 0.4521], ["O", 0.3122, 0.5996, 0.6144], ["O", 0.4722, 0.61, 0.9732], ["O", 0.0653, 0.8151, 0.9751], ["O", 0.7901, 0.5188, 0.8954], ["O", 0.562, 0.1569, 0.6376], ["O", 0.7495, 0.5757, 0.724], ["Mg", 0.6386, 0.6121, 0.9275], ["O", 0.9591, 0.0242, 0.7128], ["Hf", 0.4604, 0.7588, 0.8486], ["Mg", 0.7588, 0.0617, 0.5119], ["N", 0.5563, 0.9302, 0.8629], ["O", 0.461, 0.4444, 0.5448], ["O", 0.0285, 0.2213, 0.7678], ["O", 0.5537, 0.4863, 0.7812], ["O", 0.9649, 0.9011, 0.8357], ["Mg", 0.7104, 0.3823, 0.7456], ["Hf", 0.9899, 0.2508, 0.6991], ["Hf", 0.7201, 0.5313, 0.8344], ["O", 0.0167, 0.4541, 0.7102], ["O", 0.1755, 0.6197, 0.5363], ["O", 0.69, 0.609, 0.5461], ["O", 0.5547, 0.3438, 0.9749], ["N", 0.8502, 0.6732, 0.6446], ["Hf", 0.9613, 0.3176, 0.5581], ["O", 0.318, 0.0182, 0.6247], ["Mg", 0.3877, 0.4669, 0.6596], ["O", 0.3308, 0.3118, 0.6233], ["Mg", 0.5095, 0.2967, 0.5918], ["Mg", 0.126, 0.9481, 0.6844], ["Mg", 0.3316, 0.7547, 0.6625], ["O", 0.3253, 0.9302, 0.702], ["O", 0.7178, 0.3133, 0.5703], ["O", 0.3717, 0.3409, 0.7135], ["O", 0.5098, 0.838, 0.4503]]}, "structure_after_r2scan": {"lattice_angstrom": [[8.708, 4.354, 0.0], [-4.354, 8.708, 0.0], [0.0, 0.0, 30.462]], "sites_fractional": [["Si", 0.0209, 0.0142, 0.4344], ["Si", 0.3023, 0.1023, 0.4195], ["Si", 0.2188, 0.407, 0.4244], ["Si", 0.505, 0.5029, 0.4262], ["Si", 0.3813, 0.7952, 0.4209], ["Si", 0.6679, 0.8881, 0.4305], ["Si", 0.5804, 0.1934, 0.4317], ["Si", 0.9301, 0.3244, 0.4396], ["Si", 0.7975, 0.6023, 0.4286], ["Si", 0.0916, 0.6997, 0.4267], ["C", 0.2545, 0.2551, 0.389], ["C", 0.3459, 0.9488, 0.3883], ["C", 0.4465, 0.6472, 0.3901], ["C", 0.5525, 0.3464, 0.3939], ["C", 0.6443, 0.0475, 0.3963], ["C", 0.7438, 0.7519, 0.3939], ["C", 0.8542, 0.4494, 0.3966], ["C", 0.9507, 0.1587, 0.3998], ["C", 0.0465, 0.8573, 0.3952], ["C", 0.1518, 0.5539, 0.3919], ["Si", 0.0974, 0.2029, 0.3578], ["Si", 0.1935, 0.8998, 0.3558], ["Si", 0.2986, 0.5994, 0.3553], ["Si", 0.405, 0.3015, 0.3557], ["Si", 0.5009, 0.9994, 0.356], ["Si", 0.5991, 0.6997, 0.3564], ["Si", 0.7042, 0.3971, 0.359], ["Si", 0.8007, 0.1017, 0.361], ["Si", 0.8966, 0.8036, 0.3586], ["Si", 0.9998, 0.4994, 0.3577], ["C", 0.15, 0.05, 0.3216], ["C", 0.45, 0.15, 0.3216], ["C", 0.35, 0.45, 0.3216], ["C", 0.65, 0.55, 0.3216], ["C", 0.55, 0.85, 0.3216], ["C", 0.85, 0.95, 0.3216], ["C", 0.75, 0.25, 0.3216], ["C", 0.05, 0.35, 0.3216], ["C", 0.95, 0.65, 0.3216], ["C", 0.25, 0.75, 0.3216], ["Si", 0.0, 0.0, 0.2859], ["Si", 0.3, 0.1, 0.2859], ["Si", 0.2, 0.4, 0.2859], ["Si", 0.5, 0.5, 0.2859], ["Si", 0.4, 0.8, 0.2859], ["Si", 0.7, 0.9, 0.2859], ["Si", 0.6, 0.2, 0.2859], ["Si", 0.9, 0.3, 0.2859], ["Si", 0.8, 0.6, 0.2859], ["Si", 0.1, 0.7, 0.2859], ["C", 0.25, 0.25, 0.2501], ["C", 0.35, 0.95, 0.2501], ["C", 0.45, 0.65, 0.2501], ["C", 0.55, 0.35, 0.2501], ["C", 0.65, 0.05, 0.2501], ["C", 0.75, 0.75, 0.2501], ["C", 0.85, 0.45, 0.2501], ["C", 0.95, 0.15, 0.2501], ["C", 0.05, 0.85, 0.2501], ["C", 0.15, 0.55, 0.2501], ["Si", 0.1, 0.2, 0.2144], ["Si", 0.2, 0.9, 0.2144], ["Si", 0.3, 0.6, 0.2144], ["Si", 0.4, 0.3, 0.2144], ["Si", 0.5, 1.0, 0.2144], ["Si", 0.6, 0.7, 0.2144], ["Si", 0.7, 0.4, 0.2144], ["Si", 0.8, 0.1, 0.2144], ["Si", 0.9, 0.8, 0.2144], ["Si", 1.0, 0.5, 0.2144], ["C", 0.15, 0.05, 0.1787], ["C", 0.45, 0.15, 0.1787], ["C", 0.35, 0.45, 0.1787], ["C", 0.65, 0.55, 0.1787], ["C", 0.55, 0.85, 0.1787], ["C", 0.85, 0.95, 0.1787], ["C", 0.75, 0.25, 0.1787], ["C", 0.05, 0.35, 0.1787], ["C", 0.95, 0.65, 0.1787], ["C", 0.25, 0.75, 0.1787], ["Si", 0.0, 0.0, 0.1429], ["Si", 0.3, 0.1, 0.1429], ["Si", 0.2, 0.4, 0.1429], ["Si", 0.5, 0.5, 0.1429], ["Si", 0.4, 0.8, 0.1429], ["Si", 0.7, 0.9, 0.1429], ["Si", 0.6, 0.2, 0.1429], ["Si", 0.9, 0.3, 0.1429], ["Si", 0.8, 0.6, 0.1429], ["Si", 0.1, 0.7, 0.1429], ["C", 0.25, 0.25, 0.1072], ["C", 0.35, 0.95, 0.1072], ["C", 0.45, 0.65, 0.1072], ["C", 0.55, 0.35, 0.1072], ["C", 0.65, 0.05, 0.1072], ["C", 0.75, 0.75, 0.1072], ["C", 0.85, 0.45, 0.1072], ["C", 0.95, 0.15, 0.1072], ["C", 0.05, 0.85, 0.1072], ["C", 0.15, 0.55, 0.1072], ["Si", 0.0991, 0.1972, 0.0699], ["Si", 0.2041, 0.898, 0.0693], ["Si", 0.3025, 0.5962, 0.0727], ["Si", 0.3993, 0.2971, 0.0718], ["Si", 0.4966, 0.9976, 0.0699], ["Si", 0.5979, 0.7001, 0.0718], ["Si", 0.7019, 0.3987, 0.072], ["Si", 0.805, 0.0999, 0.0696], ["Si", 0.9013, 0.8043, 0.0716], ["Si", 0.9982, 0.5008, 0.0734], ["C", 0.1557, 0.0471, 0.0307], ["C", 0.4479, 0.1501, 0.0342], ["C", 0.3502, 0.4465, 0.0371], ["C", 0.6495, 0.5478, 0.0387], ["C", 0.5452, 0.8469, 0.0335], ["C", 0.8571, 0.9528, 0.032], ["C", 0.7546, 0.2505, 0.0334], ["C", 0.0457, 0.3533, 0.0382], ["C", 0.9492, 0.6519, 0.0397], ["C", 0.2555, 0.7389, 0.036], ["Si", 0.0181, 0.9734, 0.9923], ["Si", 0.2987, 0.1257, 0.9939], ["Si", 0.1922, 0.4112, 0.0034], ["Si", 0.5065, 0.4823, 0.004], ["Si", 0.4047, 0.7625, 0.9971], ["Si", 0.7019, 0.8974, 1.0], ["Si", 0.601, 0.1972, 0.0012], ["Si", 0.898, 0.3305, 0.9994], ["Si", 0.7946, 0.6197, 0.0054], ["Si", 0.1017, 0.6787, 0.0044], ["O", 0.681, 0.9782, 0.5717], ["N", 0.1167, 0.7188, 0.6709], ["Hf", 0.9652, 0.6293, 0.7113], ["Hf", 0.6648, 0.4183, 0.5191], ["O", 0.4254, 0.6059, 0.7025], ["Hf", 0.0235, 0.6649, 0.6134], ["O", 0.2291, 0.2734, 0.9755], ["Mg", 0.6241, 0.6704, 0.7609], ["O", 0.9594, 0.2257, 0.632], ["O", 0.5216, 0.0771, 0.7299], ["O", 0.9376, 0.5616, 0.8209], ["Mg", 0.1796, 0.1672, 0.6133], ["N", 0.1614, 0.255, 0.548], ["O", 0.465, 0.7706, 0.5407], ["O", 0.2376, 0.9415, 0.5381], ["O", 0.809, 0.3471, 0.8044], ["O", 0.4274, 0.1451, 0.4522], ["N", 0.6468, 0.5537, 0.4578], ["O", 0.359, 0.83, 0.9516], ["Hf", 0.9891, 0.4841, 0.9154], ["O", 0.2198, 0.9521, 0.7658], ["N", 0.7467, 0.7524, 0.9727], ["O", 0.9519, 0.2855, 0.9521], ["O", 0.0611, 0.662, 0.8919], ["O", 0.1997, 0.5131, 0.7929], ["Hf", 0.6512, 0.6393, 0.669], ["O", 0.8429, 0.4815, 0.979], ["Hf", 0.4657, 0.9517, 0.5769], ["Hf", 0.7716, 0.1277, 0.615], ["Mg", 0.279, 0.7601, 0.5181], ["O", 0.7859, 0.2154, 0.71], ["O", 0.9065, 0.1056, 0.5595], ["O", 0.9604, 0.8174, 0.5774], ["Hf", 0.3739, 0.4911, 0.7552], ["O", 0.9478, 0.653, 0.4524], ["O", 0.952, 0.0016, 0.4813], ["O", 0.5614, 0.773, 0.6246], ["Mg", 0.1803, 0.8067, 0.918], ["Mg", 0.7671, 0.8787, 0.8392], ["O", 0.4658, 0.1262, 0.5458], ["O", 0.0906, 0.357, 0.4534], ["O", 0.6961, 0.7012, 0.8171], ["Mg", 0.5171, 0.612, 0.5831], ["O", 0.015, 0.7594, 0.7611], ["Hf", 0.0252, 0.3729, 0.8099], ["Hf", 0.0108, 0.9842, 0.7802], ["O", 0.4345, 0.726, 0.7818], ["N", 0.0669, 0.3413, 0.8727], ["Hf", 0.7331, 0.0071, 0.7191], ["Mg", 0.625, 0.7332, 0.5046], ["Hf", 0.396, 0.1421, 0.6748], ["Mg", 0.1062, 0.1976, 0.9212], ["Mg", 0.4892, 0.9707, 0.9256], ["O", 0.8767, 0.3517, 0.492], ["Mg", 0.0352, 0.9583, 0.5398], ["Mg", 0.7715, 0.8272, 0.6061], ["Hf", 0.0915, 0.7015, 0.827], ["O", 0.2715, 0.7776, 0.858], ["Mg", 0.2899, 0.1233, 0.5154], ["N", 0.1365, 0.5422, 0.9715], ["Hf", 0.4134, 0.9063, 0.7482], ["O", 0.6218, 0.8228, 0.7198], ["O", 0.7937, 0.9837, 0.7822], ["O", 0.0457, 0.4709, 0.5896], ["O", 0.7831, 0.969, 0.6545], ["O", 0.542, 0.5591, 0.8738], ["O", 0.36, 0.4526, 0.4511], ["O", 0.0276, 0.0321, 0.9436], ["O", 0.1785, 0.0615, 0.4523], ["O", 0.3397, 0.0834, 0.9447], ["O", 0.5778, 0.4851, 0.635], ["Hf", 0.254, 0.4493, 0.5633], ["O", 0.7286, 0.8878, 0.4793], ["O", 0.6396, 0.0473, 0.9734], ["O", 0.6681, 0.2183, 0.4754], ["O", 0.1779, 0.1351, 0.6808], ["O", 0.2425, 0.7532, 0.4512], ["O", 0.3188, 0.5868, 0.6111], ["O", 0.471, 0.617, 0.9742], ["O", 0.0654, 0.8149, 0.9757], ["O", 0.7963, 0.534, 0.8976], ["O", 0.574, 0.1583, 0.6384], ["O", 0.7522, 0.5619, 0.725], ["Mg", 0.6517, 0.6691, 0.9199], ["O", 0.9616, 0.0055, 0.7152], ["Hf", 0.4715, 0.7302, 0.849], ["Mg", 0.7628, 0.0571, 0.5132], ["N", 0.592, 0.8621, 0.881], ["O", 0.47, 0.4288, 0.5448], ["O", 0.0415, 0.1946, 0.7724], ["O", 0.5588, 0.4674, 0.781], ["O", 0.9857, 0.8813, 0.8379], ["Mg", 0.7159, 0.3667, 0.7473], ["Hf", 0.9976, 0.2268, 0.702], ["Hf", 0.7267, 0.5098, 0.8373], ["O", 0.0152, 0.4288, 0.7176], ["O", 0.1977, 0.5864, 0.5237], ["O", 0.6982, 0.5963, 0.5461], ["O", 0.5538, 0.3424, 0.9761], ["N", 0.8489, 0.6617, 0.6489], ["Hf", 0.9676, 0.3061, 0.5569], ["O", 0.3305, 0.0221, 0.6203], ["Mg", 0.3916, 0.4535, 0.6584], ["O", 0.3359, 0.2976, 0.6241], ["Mg", 0.5121, 0.2784, 0.5895], ["Mg", 0.1396, 0.9232, 0.6949], ["Mg", 0.3274, 0.7296, 0.6579], ["O", 0.3451, 0.9037, 0.6902], ["O", 0.7247, 0.2987, 0.5695], ["O", 0.3767, 0.3331, 0.7135], ["O", 0.5115, 0.8373, 0.4508]]}, "definitions": "The barrier for holes is the channel's valence edge less the insulator's, and that for electrons is the insulator's conduction edge less the channel's. By our own rule, the glass's valence edge passes over one filled level for every 20 anions, which in oxides usually puts it 0.2 to 0.7 eV under the highest, and with nitrogen can put it further. Its conduction edge passes over up to as many empty levels that are spread over fewer than ten atoms.", "run_times": ["r²SCAN and HSE06 on the channel's crystal in our DFT code (8 atoms): 9 s on 16 vCPUs (AMD EPYC).", "melt, quench and vibrations of the glass with PET-MAD, 6 runs (112 atoms): 1,973 to 2,738 s each on 4 vCPUs (AMD EPYC).", "r²SCAN relaxation of the glass in our DFT code, 6 runs (112 atoms): 167 to 360 s each on 16 vCPUs (AMD EPYC, Intel Xeon).", "levels of the glass in our DFT code, once with HSE06 and twice with dielectric-dependent PBE0, 6 runs (112 atoms): 385 to 897 s each on 16 vCPUs (AMD EPYC, Intel Xeon).", "melt and quench of the insulator on the channel with PET-MAD, 10 runs (241 atoms): 989 to 1,797 s each on 16 vCPUs (AMD EPYC, Intel Xeon).", "r²SCAN relaxation of the stack in our DFT code, 10 runs (241 atoms): 132 to 267 s each on 16 vCPUs (AMD EPYC, Intel Xeon)."]}